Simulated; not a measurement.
{"formula": "YSiSe3", "space_group": "P2_1/c", "property": "point defect", "of": {"defect": "Se vacancy", "site": ["Se", "4e", 0.2777, 0.6933, 0.9328]}, "method": {"name": "r²SCAN supercell at one k-point, searched from several starting structures in PBEsol, corrected for its size, and set against HSE06's band edges", "program": "VASP 6.6.1, with our DFT code for the band edges and the permittivity, and pydefect 0.10.1 for the correction", "known_error": "Seven anion vacancies' levels were 0.6 eV from measured ones on average; formation energies were 0.5 eV off for Schottky and Frenkel pairs, nearly all in halides, and a like calculation of neutral oxygen vacancies was 0.8 eV off."}, "notes": ["The remaining notes are on the crystal's structure and ground state.", "The gap in r²SCAN is typically 20 to 30% too narrow, by our tests."], "caution": "Some of these results are doubtful; see the notes after them.", "values": {"host_band_gap_eV": 2.72, "stable_charges": [2, 0, -2, -4], "further_charges_may_be_stable": true, "transition_levels": [{"charges": "+2/0", "above_valence_band_eV": 0.7, "below_conduction_band_eV": 2.02}, {"charges": "0/-2", "above_valence_band_eV": 2.24, "below_conduction_band_eV": 0.48}, {"charges": "-2/-4", "above_valence_band_eV": 2.42, "below_conduction_band_eV": 0.3}], "formation_energy_with_fermi_level_at_valence_band_top_eV": {"+2": 0.2, "+1": 0.92, "0": 1.61, "-1": 3.99, "-2": 6.09, "-3": 8.55, "-4": 10.93}, "formation_energy_with_fermi_level_in_mid_gap_eV": 1.61, "growth_for_these_energies": {"favours_the_defect": "most", "chemical_potentials_from_elements_at_0_K_eV": {"Se": -0.79}, "in_equilibrium_with": ["the phases into which the crystal would decompose, in its place", "elemental Si", "solid SiSe₂ (structure by analogy)"]}, "capture_of_a_carrier": {"charge_before": 2, "captures": "electron", "zero_phonon_line_eV": 2.0, "relaxation_energy_eV": 1.56, "mean_phonon_energy_meV": 8, "huang_rhys_factor": 202.0, "classical_barrier_to_nonradiative_capture_eV": 0.03, "emission_peak_if_radiative_eV": null, "emission_width_at_300_K_eV": null}}, "structure": {"cell": {"a": 6.759, "b": 7.465, "c": 11.584, "beta": 122.96}, "sites": [["Y", "4e", 0.2043, 0.1239, 0.2512], ["Si", "4e", 0.1421, 0.6029, 0.0637], ["Se", "4e", 0.0806, 0.1747, 0.9275], ["Se", "4e", 0.2777, 0.6933, 0.9328], ["Se", "4e", 0.4171, 0.0267, 0.7646]], "relaxed_in": "r²SCAN", "starting_structure": "a calculated one from the Alexandria database"}, "ground_state": {"method": "r²SCAN", "program": "our DFT code", "energy_above_hull_meV_per_atom": 28, "magnetic_order": "none"}, "notes_on_the_results": {"notes": ["Charges from +2 to −4 were calculated, in a supercell of 60 atoms whose images lie 10.1 Å apart. There, at one mean-value k-point, away from Γ, VASP relaxed 20 defect structures with PBEsol, and then, with r²SCAN, the best at each charge that the defect held. A relaxation stops, often at its first step in the second functional, once it is predicted to gain under 4 meV more in the first or 8 meV in the second, and that gain is counted. One that runs out of steps may have up to 50 meV left. The size correction (after Kumagai and Oba) uses a static permittivity taken as 13.8 to 18.0 by axis. In our DFT code's perturbation theory with r²SCAN a polar vibration is too near zero in frequency to fix the permittivity, and that vibration is taken as real and very soft. Of three sites it is on the one that is lowest at a charge of 0, by 0.04 and 0.08 eV in PBEsol. Its other charges were started only there, and on another site its levels may differ.", "Aligned by the mean electrostatic potential, HSE06's valence-band top lies 0.30 eV below r²SCAN's, and its conduction-band bottom 0.19 eV above r²SCAN's, whose gap is 2.23 eV with the supercell's settings. Unless it is said below, a deep level stays put while those edges move, so its depth changes by that edge's shift.", "The level (+2/0) takes more than one electron at once, but there the charge +1 lies 0.02 eV higher, so near that a negative U isn't shown. The level (0/−2) takes more than one electron at once (negative U), and there the charge −1 lies 0.14 eV higher. The level (−2/−4) takes more than one electron at once, but there the charge −3 lies 0.04 eV higher, so near that a negative U isn't shown.", "At a charge of 0, its nearest Si (at first 2.26 Å away) moves about 0.5 Å inwards. At a charge of +2, its nearest Si (at first 2.26 Å away) moves about 0.6 Å outwards, and one Se and one Si have formed a bond of 2.59 Å. At a charge of −2, one Si atom nearby moves 1.0 Å towards the site, and then has 1 Si at 2.35 Å and 1 Se at 2.42 Å. At a charge of −4, one Si atom nearby moves 1.6 Å towards the site, and then has 1 Si at 2.29 Å.", "These energies put the crystal 28 meV per atom above its competing phases of other formulas, which is within the functional's error, so it is taken as level with them, which narrows the chemical potentials' range or fixes them.", "At a charge of +2 the defect can capture an electron from the conduction-band bottom, which frees 2.00 eV. The atoms then move, by 7.1 amu^½ Å in mass-weighted distance, and give 1.56 eV to phonons, so the emission peaks at 0.45 eV. Of that relaxation, 0.09 eV is the correction for the cell's size, mostly for the ions' polarisation beyond it. The motion and its forces are only those within the cell. By the forces that set off that motion, the phonons' mean energy is 8 meV, and so the Huang–Rhys factor is 202. That makes the band 0.26 eV wide at half its height in the cold, and 0.67 eV at 300 K. The two states' parabolas cross 0.03 eV up, which is the classical barrier to capture without light. Any error in HSE06's gap passes into these energies. This capture is at the level (+2/+1), 0.72 eV above the valence-band top and 2.00 eV below the conduction-band bottom. That isn't among the levels above, since the state at a charge of +1 misses being stable by 0.02 eV where it comes nearest. In that state, with one unpaired electron and 45% of the atoms' spin on one Si, its nearest Si (at first 2.26 Å away) moves about 0.2 Å inwards. Stiff modes rule the phonons' mean energy, so the Huang–Rhys factor is a lower bound. By these energies so much of what the capture frees goes to phonons that it would hardly give light, so its peak and width are only for information. In our tests in GaN, this method's emission peaks were 0.15 to 0.9 eV too low.", "That near the conduction-band bottom, and at so high a charge, (−2/−4) may not lie in the gap at all, given the error of the correction for the cell's size.", "The size correction reaches 2.1 eV, so the energy at a charge of −4 is less sure. Only the nearest neighbours are listed, so longer bonds may be left out. HSE06 often makes so wide a gap too narrow, by a few tenths of an eV or, in the widest, by over 2 eV, so levels may lie further from one edge or both than is given, and one just inside the true gap may be missed. The edges' error also passes into the formation energies of charged states, and of those with a shallow or localised carrier."]}, "run_times": {"this_property": ["Our DFT code, r²SCAN single point (20 atoms, 24 k-points): 16 s on 4 vCPUs (AMD EPYC).", "Our DFT code, HSE06 single point with band energies (20 atoms, 24 k-points, bands at 2 k-points): 2.2 min on 32 vCPUs (AMD EPYC).", "Our DFT code, r²SCAN single point with band energies (20 atoms, 36 k-points, bands at 4 k-points): 20 s on 4 vCPUs (AMD EPYC).", "Our DFT code, r²SCAN DFPT Γ-point phonons, permittivity and Born charges with their ground state (20 atoms, 36 k-points, further k-points of its own for the field's response): 90 s on 16 vCPUs (AMD EPYC).", "Our DFT code, r²SCAN DFPT Γ-point phonons with their ground state (20 atoms, 120 k-points): 3.3 min on 16 vCPUs (AMD EPYC).", "pydefect, finite-size charge corrections, 23 runs: 2 to 3 s each on 4 vCPUs, summing to 51 s.", "Its runs, timed or not, include those on the perfect crystal, and any on an element, but not those behind its hull of competing phases."]}}